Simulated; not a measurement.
{"formula": "Tl2SnS3", "space_group": "Cmcm", "property": "relaxed structure and ground state", "method": {"name": "r²SCANh", "program": "dft", "in_general": "The crystal is relaxed with density functional theory in a plane-wave PAW code, using r²SCANh, a hybrid of r²SCAN with a tenth of exact exchange, with spin. DFT starts from a learned potential's guess (PET-MAD or PET-OMat) where that lies near the starting structure, and from the starting structure too where the guess goes far. A few collinear magnetic orders are tried wherever a moment survives, and the relaxation keeps the starting symmetry unless such an order lowers it. All this is at 0 K, for perfectly ordered crystals, without zero-point energy, spin–orbit coupling, a Hubbard U or long-range dispersion forces. Here r²SCAN relaxes each crystal first and searches its magnetic orders. r²SCANh then relaxes it again on a coarser k-mesh, and its energy is corrected to the usual mesh by the change that r²SCAN shows between the two. That leaves an error of about 2 meV per atom in an insulator, and up to 20 in a metal. Where both functionals give a crystal no moments and a gap of over 0.15 eV, and r²SCAN shows that the coarser mesh displaces its structure, that is corrected in the same way.", "caveats": ["Spin–orbit coupling, which is left out, may narrow this gap. In our tests on 202 insulators with thallium, pooled over methods from PBE and r²SCAN to hybrids and G₀W₀, it took 0.15 eV off the gap in the median, and up to 1.0."]}, "structure": {"cell": {"a": 3.863, "b": 23.582, "c": 7.457}, "sites": [["Tl", "4c", 0, 0.0097, 0.25], ["Tl", "4c", 0, 0.8415, 0.25], ["Sn", "4c", 0, 0.6485, 0.25], ["S", "4c", 0, 0.213, 0.25], ["S", "8f", 0, 0.412, 0.0028]], "relaxed_in": "r²SCANh", "starting_structure": "a measured one from the Crystallography Open Database", "before_relaxation": {"space_group": "C2/m", "cell": {"a": 23.052, "b": 3.837, "c": 7.386, "beta": 94.04}, "sites": [["Tl", "4i", 0.0059, 0, 0.2525], ["Tl", "4i", 0.1636, 0, 0.7875], ["Sn", "4i", 0.3509, 0, 0.7188], ["S", "4i", 0.2141, 0, 0.288], ["S", "4i", 0.4106, 0, 0.472], ["S", "4i", 0.413, 0, 0.9884]]}}, "values": {"volume_Å3_per_atom": 28.3, "density_g_per_cm3": 6.1, "formation_energy_eV_per_atom": -0.512, "band_gap_eV": 1.73, "least_direct_gap_eV": 1.73, "magnetic_order": "none"}, "measured": ["The calculation began from the structure of COD 1540278 (Monatshefte für Chemie 115, 1133, 1984)."], "notes_on_the_results": {"notes": ["Relaxed Tl₂SnS₃: space group Cmcm, 12 atoms in the primitive cell, 28.30 Å³ per atom, 6.10 g/cm³", "The crystal began in space group C2/m with 12 atoms in the primitive cell, and ended within 0.03 Å of this higher symmetry.", "Neighbours: Tl1 has 8 S (4 at 3.27 and 4 at 3.53 Å) and 5 Tl (2 at 3.76, 2 at 3.86 and 1 at 3.97 Å) [TlS₈ cube]. Tl2 has 6 S (4 at 3.15 and 2 at 3.59 Å) [2 more S at 3.94 Å]. Sn has 4 S (2 at 2.36 and 2 at 2.46 Å) [SnS₄ tetrahedron, angles 104 to 112°]. S1 has 2 Sn at 2.46 Å (104° apart) and 2 Tl at 3.59 Å. S2 has 1 Sn at 2.36 Å and 6 Tl (2 at 3.15, 2 at 3.27 and 2 at 3.53 Å). The shortest Tl–Sn distance is 3.80 Å and Sn–Sn 3.86 Å.", "Formation energy: −0.512 eV per atom, from hcp Tl (space group P6_3/mmc), grey Sn (space group Fd-3m) and orthorhombic S₈ (space group Fddd).", "Magnetism: no moments.", "r²SCAN had relaxed the crystal to 28.29 Å³ per atom.", "The first relaxation, in r²SCAN, removed the written distortion, so r²SCANh began without it.", "Band gap (r²SCANh): 1.73 eV, direct, at Γ. Spin–orbit coupling, which is left out, may narrow this gap. In our tests on 202 insulators with thallium, pooled over methods from PBE and r²SCAN to hybrids and G₀W₀, it took 0.15 eV off the gap in the median, and up to 1.0. On this structure r²SCAN's gap is 1.25 eV, and direct."]}, "run_times": {"this_calculation": ["r²SCAN single point, 2 runs (12 atoms): 5 s (25 k-points) and 9 s (36 k-points, spin-polarised) on 4 vCPUs (AMD EPYC).", "r²SCAN single point (12 atoms, 160 k-points): 8 s on 16 vCPUs (Intel Xeon).", "r²SCAN relaxation, 3 runs (12 atoms): from 4 s (36 k-points, 2 steps) to 21 s (36 k-points, 11 steps) on 16 vCPUs, summing to 32 s.", "r²SCANh relaxation (12 atoms, 25 k-points, 7 steps): 63 s on 16 vCPUs (Intel Xeon).", "r²SCAN single point with band energies (12 atoms, 36 k-points, bands at 98 k-points): 16 s on 16 vCPUs (Intel Xeon).", "r²SCAN single point with band energies (12 atoms, 36 k-points, bands at 13 k-points): 8 s on 4 vCPUs (AMD EPYC).", "r²SCANh single point with band energies (12 atoms, 64 k-points, bands at 4 k-points): 82 s on 16 vCPUs (Intel Xeon).", "Together these used 55 vCPU-minutes."]}}